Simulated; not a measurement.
{"formula": "ZnZrNb2O8", "space_group": "P2", "property": "band gap under pressure", "method": {"name": "r²SCAN, from cells of slightly less and more volume with the shape and atoms relaxed, at 0 K", "program": "dft", "known_error": "In our tests of r²SCAN on nine mostly stiff crystals without moments, the gap's dE/d ln V was on average 1.0 eV from the measured one and its dE/dP 7 meV per GPa, though a soft crystal's error per GPa can be many times that."}, "notes": ["The remaining notes are on the crystal's structure and ground state.", "In a wide-gap oxide of Ti, V, Nb, Ta, Mo or W, the gap in r²SCAN is typically 0 to 15% below the measured edge of absorption, by our tests."], "caution": "Some of these results are doubtful; see the notes after them.", "structure": {"cell": {"a": 4.822, "b": 5.733, "c": 5.06, "beta": 91.12}, "sites": [["Zn", "1a", 0, 0, 0], ["Zr", "1b", 0, 0.3766, 0.5], ["Nb", "1c", 0.5, 0.5244, 0], ["Nb", "1d", 0.5, 0.8899, 0.5], ["O", "2e", 0.233, 0.0843, 0.3406], ["O", "2e", 0.2424, 0.3191, 0.838], ["O", "2e", 0.2771, 0.5901, 0.3168], ["O", "2e", 0.285, 0.8039, 0.8114]], "relaxed_in": "r²SCAN", "starting_structure": "a calculated one from the Materials Project"}, "values": {"gap_slope_with_pressure_meV_per_GPa": null, "gap_slope_with_log_volume_eV": null, "least_direct_gap_slope_with_log_volume_eV": -0.56, "hydrostatic_bulk_modulus_GPa": 161}, "ground_state": {"method": "r²SCAN", "program": "dft", "energy_above_hull_meV_per_atom": 17, "band_gap_eV": 3.77, "magnetic_order": "none"}, "notes_on_the_results": {"notes": ["With 2% less and more volume (steps of 0.02 in ln V), and the shape and atoms relaxed, the pressure changes by +3.33 and −3.13 GPa, which is a bulk modulus of 161 GPa. Each 1% of volume changes a by 0.19%, b by 0.54% and c by 0.27%, and the angles too.", "The r²SCAN gap changes by +4 meV when squeezed and by −12 meV when stretched. Those make no single slope, as the bottom of the conduction bands moves to another k-point when squeezed. The squeezed side alone gives a dE/d ln V of −0.18 eV and the stretched side −0.58, and neither counts as a result.", "The least direct gap changes by +13 meV when squeezed and by −9 meV when stretched, so its dE/d ln V is −0.56 eV and its dE/dP is 3.5 meV per GPa.", "A slope of under 1 eV in the volume is within the method's error, so even its sign is unsure."]}, "run_times": {"this_property": ["r²SCAN relaxation in a fixed cell, 7 runs (12 atoms, 300 k-points): from 12 s (1 step) to 31 s (6 steps) on 16 vCPUs (AMD EPYC), summing to 2.9 min.", "r²SCAN single point with band energies, 3 runs (12 atoms, 72 k-points, bands at 98 k-points): 22 to 28 s each on 4 vCPUs (AMD EPYC), summing to 73 s.", "Together these used 51 vCPU-minutes."]}}